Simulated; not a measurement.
{"formula": "SbI3", "space_group": "R-3", "property": "surface energy and band edges", "of": {"face": "(1 0 -1 1)", "termination": "I, with I at 1.03 Å and Sb at 1.53 Å beneath it as cut"}, "method": {"name": "r²SCAN+rVV10 on a slab, with HSE06 for the band edges that are marked so", "program": "dft", "known_error": "In our tests on ten faces, ionisation energies were on average 0.4 eV off in HSE06 and 0.8 in r²SCAN, and up to 1.1 and 1.7 too low (MgO), and seven faces' affinities 0.3 and 0.4 eV off on average, and up to 0.9 and 1.2; the surface energy is untested."}, "notes": ["Layers, chains or molecules can stay where the learned potential left them, with forces under the limit, so the outer atoms' moves are unsure.", "The cut breaks 3.7 Sb–I (3.00 Å) bonds per nm², for the two new faces together.", "The slab is bare and stoichiometric. A learned potential (PET-OMat) chose its cut and starting positions, from which r²SCAN+rVV10 relaxed it, with its middle held. A reconstruction may have been missed.", "The remaining notes are on the crystal's structure and ground state.", "The gap of a halide in r²SCAN+rVV10 is typically 25 to 35% too narrow, by our tests.", "With spin–orbit coupling a gap in r²SCAN+rVV10 is usually too narrow, so it needn't be nearer the real one than the gap without."], "structure": {"cell": {"a": 7.424, "c": 20.703}, "sites": [["Sb", "6c", 0, 0, 0.1683], ["I", "18f", 0.0058, 0.3366, 0.919]], "relaxed_in": "r²SCAN+rVV10", "starting_structure": "a measured one from the Crystallography Open Database", "slab": {"atoms": 32, "thickness_A": 24.6, "surface_cell": {"a": 7.42, "b": 8.12, "gamma": 117.2}}}, "values": {"surface_energy_J_per_m2": 0.21, "ionisation_energy_eV": 6.15, "electron_affinity_eV": 3.9, "ionisation_energy_hse06_eV": 6.37, "electron_affinity_hse06_eV": 3.76, "gap_at_face_eV": 2.25, "tensile_surface_stress_averaged_over_directions_N_per_m": -0.1, "outer_atoms_move_out_from_slab_middle_A": {"I": 0.06}}, "ground_state": {"method": "r²SCAN+rVV10", "program": "dft", "energy_above_hull_meV_per_atom": 0, "magnetic_order": "none"}, "notes_on_the_results": {"notes": ["The values leave out spin–orbit coupling, which takes the crystal's gap from 2.25 to 1.84 eV, and can move both band edges.", "Another cut of this face gives 0.22 J/m²."]}, "run_times": {"this_property": ["The learned potential PET-OMat, first guess at the structure, which DFT may not use (8 atoms): 10 s on 4 vCPUs (AMD EPYC).", "The learned potential PET-OMat, screening and relaxations of candidate slabs, 3 runs (at most 128 atoms): from 29 s (1 face) to 2.2 min (14 faces) on 16 vCPUs, summing to 3.3 min.", "r²SCAN+rVV10 relaxation in a fixed cell, 10 runs (cell with vacuum): from 11 s (16 atoms, 9 k-points, 4 steps) to 72 s (40 atoms, 6 k-points, 9 steps) on 16 vCPUs (AMD EPYC), summing to 5.8 min.", "r²SCAN+rVV10 single point, 7 runs: from 12 s (16 atoms, 4 k-points, cell with vacuum) to 29 s (24 atoms, 4 k-points, cell with vacuum) on 4 vCPUs (AMD EPYC), summing to 2.4 min.", "r²SCAN+rVV10 single point, 11 runs (cell with vacuum): from 11 s (24 atoms, 4 k-points) to 33 s (40 atoms, 6 k-points) on 16 vCPUs (AMD EPYC), summing to 3.5 min.", "r²SCAN+rVV10 single point with band energies, 5 runs (cell with vacuum): from 17 s (24 atoms, 9 k-points, bands at 8 k-points) to 77 s (40 atoms, 6 k-points, bands at 17 k-points) on 16 vCPUs (AMD EPYC), summing to 4.1 min.", "r²SCAN+rVV10 single point with band energies, 2 runs (8 atoms, bands at 1 k-point): 7 s (3×3×3 k-mesh) and 8 s (25 k-points) on 4 vCPUs (AMD EPYC).", "HSE06 single point with band energies (8 atoms, 3×3×3 k-mesh, bands at 6 k-points): 26 s on 16 vCPUs (AMD EPYC).", "HSE06 single point, 5 runs (4 k-points, cell with vacuum): from 18 s (16 atoms) to 97 s (24 atoms) on 16 vCPUs (AMD EPYC), summing to 5.2 min.", "Together these used 6.1 vCPU-hours.", "These runs were for 5 cuts of its faces together."]}}